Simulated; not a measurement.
{"formula": "Y3CoGa3Sn2", "space_group": "P-62m", "property": "orbital make-up of the electronic states", "method": {"name": "r²SCAN, with Löwdin's projections of the states", "program": "our DFT code", "known_error": "In our tests on 61 crystals, our DFT code and VASP agreed within 0.05 eV on a centre and 1 point on a share nine times in ten, but another choice of orbitals often changes a share by 10 to 60% of itself, and typically moves a centre by 0.1 eV, or by 0.3 for an early metal's d and 0.7 for a metal's p."}, "notes": ["Our DFT code projects the states on free atoms' orbitals, made orthogonal by Löwdin's method, and our own script averages over energy, so counts and shares are approximate.", "A shell's centre is the mean energy of the middle 80% of its filled states, over all its element's atoms, and its marks are the means around their 10% and 90% points. Its count includes its share of the bonds, so a formally empty shell has one too.", "Energies are from the Fermi level, and states are counted down to −12 eV, or −17 for Y 4d, Ga 4s, Ga 4p, Sn 5s and Sn 5p. A shell may have gaps between its marks, so its centre is a mean and needn't be a level. Weight in a distant band can pull a mark far out, and the centre too.", "Densities of states are of both spins, and are converged to about 5%, except beside narrow peaks and in dips. Those at the Fermi level are averaged over about 0.1 eV, so beside a steep edge they take in its tail.", "The rest of the states lies in shells that aren't named, such as most elements' outer s, or in no orbital, as between the atoms. Most metals' empty p shells aren't projected on, so their neighbours' counts and shares take in part of that weight.", "The d shell of Y is wide enough to take in part of the neighbours' states, so its weight in the filled states and at the Fermi level can be too high.", "These states are calculated without spin–orbit coupling, which would split Sn 5p.", "The remaining notes are on the crystal's structure and ground state.", "r²SCAN puts the magnetic metals Cr, Fe and Co too low in energy beside many of their compounds, so one that has been made can seem unstable, most of all where that element is among its competing phases.", "r²SCAN can give a metal moments that are too large, or that the real one lacks, and can choose the wrong order."], "structure": {"cell": {"a": 7.248, "c": 4.253}, "sites": [["Y", "3f", 0.3755, 0, 0], ["Co", "1a", 0, 0, 0], ["Ga", "3g", 0.784, 0, 0.5], ["Sn", "2d", "1/3", "2/3", 0.5]], "relaxed_in": "r²SCAN", "starting_structure": "a calculated one from the Alexandria database"}, "values": {"filled_shells": {"Y 4d": {"electrons_per_atom": 2.1, "centre_eV": -2.4, "lower_mark_eV": -6.9, "upper_mark_eV": -0.6}, "Co 3d": {"electrons_per_atom": 7.9, "centre_eV": -1.68, "lower_mark_eV": -2.8, "upper_mark_eV": -0.8}, "Ga 4s": {"electrons_per_atom": 1.1, "centre_eV": -6.61, "lower_mark_eV": -9.5, "upper_mark_eV": -2.3}, "Ga 4p": {"electrons_per_atom": 2.2, "centre_eV": -3.34, "lower_mark_eV": -7.9, "upper_mark_eV": -1.0}, "Sn 5s": {"electrons_per_atom": 1.3, "centre_eV": -7.81, "lower_mark_eV": -9.5, "upper_mark_eV": -4.2}, "Sn 5p": {"electrons_per_atom": 2.9, "centre_eV": -2.6, "lower_mark_eV": -5.9, "upper_mark_eV": -0.9}}, "states_at_the_fermi_level_per_eV_per_atom": 0.34, "mean_states_per_eV_per_atom_in_ranges_from_the_fermi_level": {"−1.5 to 0 eV": 0.64, "−0.3 to 0 eV": 0.27, "0 to 0.3 eV": 0.34, "0 to 1.5 eV": 0.46}, "shares_at_the_fermi_level_percent": {"Y 4d": 46, "Co 3d": 18, "Ga 4p": 13, "Sn 5p": 11, "Ga 4s": 5, "Sn 5s": 1, "the rest": 5}, "states_at_the_fermi_level_per_eV_per_atom_of_its_element": {"Y 4d": 0.47, "Co 3d": 0.56, "Ga 4s": 0.05, "Ga 4p": 0.13, "Sn 5s": 0.015, "Sn 5p": 0.17}}, "ground_state": {"method": "r²SCAN", "program": "our DFT code", "energy_above_hull_meV_per_atom": 63, "magnetic_order": "ferromagnetic"}, "notes_on_the_results": {"notes": ["Within 1.5 eV of the Fermi level the density of states, per eV and atom and averaged over about 0.1 eV, is highest (1.07) at −1.25 eV. It stays above half of that from −2.93 to −0.63 eV, which reaches beyond those 1.5 eV. Within 1.5 eV of the Fermi level it is lowest (0.21) at −0.30 eV."]}, "run_times": {"this_property": ["Our DFT code, r²SCAN single point with density of states (9 atoms, 288 k-points, 1,936-point k-mesh for the density of states, spin-polarised): 68 s on 16 vCPUs (AMD EPYC)."]}}